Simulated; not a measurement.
{"formula": "Ca6Mg5Al", "space_group": "Immm", "property": "relaxed structure and formation energy", "method": {"name": "r²SCAN", "program": "dft", "known_error": "On alloys and other crystals with few anions or none in our tests, it missed measured formation enthalpies by 0.05 eV per atom and volumes by 1.5% on average. Its competing phases and elements may have used any of our builds. Put on one zero, their energies agreed within 0.13 meV per atom in nine of ten, but about one magnetic run in fifty ended in another state."}, "notes": ["A learned potential took the relaxation's first steps, and DFT finished it. No distortion of lower symmetry was looked for, except any that an order of spins or orbitals brings, so the crystal may be unstable against one.", "The hull is built from a list of measured and predicted phases of these elements, in the same method. Most of those were relaxed by a learned potential and then loosely by DFT, which in a few left the potential's cell as it was.", "The states at the Fermi level are averaged over about 0.1 eV.", "A label such as Ca1 counts that element's sites, in the structure's order.", "The formation energy is relative to fcc Ca, hcp Mg and fcc Al.", "Our list of phases has no other structure of this formula, so none was compared."], "values": {"formation_energy_eV_per_atom": -0.106, "energy_above_hull_meV_per_atom": 32, "cohesive_energy_eV_per_atom": 2.16, "band_gap_eV": 0.0, "states_at_fermi_level_per_eV_per_atom": 0.67, "unenhanced_sommerfeld_coefficient_mJ_per_K2_per_mol_of_atoms": 1.58, "density_g_per_cm3": 1.78, "volume_Å3_per_atom": 30.18, "magnetic_order": "none", "dimensions_of_bonding": 3, "is_polar": false, "nearest_neighbours_Å": {"Ca–Al": 3.3, "Ca–Mg": 3.36}, "neighbours": {"Ca1": "2 Al at 3.34 Å, 6 Mg (2 at 3.44 and 4 at 3.45 Å) and 5 Ca (1 at 3.72 and 4 at 3.86 Å)", "Ca2": "1 Al at 3.30 Å, 7 Mg at 3.36 to 3.45 Å and 3 Ca (1 at 3.82 and 2 at 3.86 Å)", "Mg1": "8 Ca (4 at 3.36 and 4 at 3.45 Å)", "Mg2": "8 Ca (4 at 3.43 and 4 at 3.45 Å)", "Mg3": "8 Ca (4 at 3.37, 2 at 3.40 and 2 at 3.44 Å)", "Al": "8 Ca (4 at 3.30 and 4 at 3.34 Å) [cube]"}, "shortest_distances_of_other_pairs_Å": {"Mg–Mg": 3.84, "Mg–Al": 3.93}, "lowest_mixture_of_other_formulas": [{"formula": "CaMg2", "space_group": "P6_3/mmc", "share_of_atoms": 0.625, "formation_energy_eV_per_atom": -0.131, "structure_is_from": "the Materials Project"}, {"formula": "Ca8Al3", "space_group": "P-1", "share_of_atoms": 0.306, "formation_energy_eV_per_atom": -0.185, "structure_is_from": "the Materials Project"}, {"formula": "Ca", "share_of_atoms": 0.069}], "energy_above_that_mixture_meV_per_atom": 32}, "structure": {"cell": {"a": 5.534, "b": 7.861, "c": 16.649}, "sites": [["Ca", "4g", 0, 0.2631, 0], ["Ca", "8l", 0, 0.2431, 0.3387], ["Mg", "2b", 0, 0.5, 0.5], ["Mg", "4i", 0, 0, 0.1662], ["Mg", "4j", 0.5, 0, 0.3259], ["Al", "2c", 0.5, 0.5, 0]], "relaxed_in": "r²SCAN", "before_relaxation": {"source": "a calculated one from the Alexandria database", "space_group": "Immm", "cell": {"a": 5.516, "b": 7.875, "c": 16.588}, "sites": [["Ca", "4g", 0, 0.2635, 0], ["Ca", "8l", 0, 0.2429, 0.3384], ["Mg", "2b", 0, 0.5, 0.5], ["Mg", "4i", 0, 0, 0.1658], ["Mg", "4j", 0.5, 0, 0.3269], ["Al", "2c", 0.5, 0.5, 0]]}}, "notes_on_the_results": {"notes": ["The relaxed crystal is itself among the listed phases, one from Alexandria.", "No lower state came from starting with parallel or opposed spins."]}, "run_times": {"relaxation_and_ground_state": ["The learned potential PET-MAD, first guess at the structure, which DFT may not use (12 atoms): 12 s on 4 vCPUs (AMD EPYC).", "r²SCAN single point, 2 runs (12 atoms): 18 s (120 k-points, light settings) and 22 s (24 k-points, spin-polarised) on 4 vCPUs (AMD EPYC).", "r²SCAN single point, 8 runs: from 8 s (12 atoms, 243 k-points) to 14 s (24 atoms, 60 k-points, spin-polarised, light settings) on 16 vCPUs (AMD EPYC), summing to 77 s.", "r²SCAN relaxation (12 atoms, 120 k-points, 4 steps): 9 s on 16 vCPUs (AMD EPYC).", "r²SCAN single point with band energies (12 atoms, 135 k-points, bands at 120 k-points): 15 s on 16 vCPUs (AMD EPYC).", "Together these used 30 vCPU-minutes."]}}